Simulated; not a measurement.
{"fragment": "CF", "formula": "CF", "face": "W(110)", "about": "Part of a network of reactions for the thermal atomic layer deposition of W on itself. The slab was cut from the crystal at rev-vdW-DF2's lattice (a = 3.172 Å), and is 6.7 Å thick, with its lowest 50% of atoms held. In rev-vdW-DF2's tests of this slab with Cl, CO and an adatom, a finer k-mesh than the energies' moved an energy of adsorption by up to 0.04 eV (2.1%), a wider cell (where the site was the same) by 0.010 eV (0.5%), and more held layers by 0.02 eV (0.8%), where the percentages are of those energies' mean size.", "method": "Plane-wave PAW DFT. rev-vdW-DF2 made the structures and vibrations, from starts that learned potentials proposed, and r²SCAN+rVV10, optB88-vdW and RPBE are single points on those structures. optB88-vdW is close kin to rev-vdW-DF2, so their agreement shows little, and RPBE has no dispersion, so it binds large fragments too weakly. A star marks what is adsorbed. Each fragment is alone in its cell on a clean face, where a film that grows is crowded and rough. Energies are electronic, with no zero-point energy unless they say so. The slab is W64, with its lowest 32 atoms held, in a cell of 1.14 nm² by 25 Å, with a dipole correction. Its k-mesh is 3×3 for structures and 3×3 for energies, which are extrapolated from a Gaussian smearing of 0.2 eV. Each energy had a search for lower electronic states. rev-vdW-DF2's also tested for a magnet, and the other methods have spin only where it found one. Free molecules and solids were relaxed in rev-vdW-DF2 too, in cells and meshes of their own, and each method has one cutoff for them and the slab. Atoms count as bonded within 1.22 times the sum of their covalent radii plus 0.1 Å, and hollows of different stacking aren't told apart. Wavenumbers are with the slab held still, so by the reduced mass the stretch of a bond to one of its atoms is too low, by up to about half where that atom is much the lighter.", "search": "The learned potential PET-MAD relaxed 40 starts, which were made by docking it at random sites. It then tried 16 changes to the lowest. Another learned potential relaxed 48 more starts. DFT relaxed 2 of the proposed structures.", "known_errors": ["Against 9 binding energies of H, O and small molecules on Ru, Rh and Ir, derived from measurements, the mean absolute error was 0.33 eV (29% of the mean size) in rev-vdW-DF2, 0.49 (43%) in r²SCAN+rVV10, 0.33 (29%) in optB88-vdW and 0.29 (25%) in RPBE. In rev-vdW-DF2, all of them were too strong. RPBE's error is mostly that of NH₃ and two alkanes, which it binds too weakly or not at all. In rev-vdW-DF2, 7 differences between them of over 0.2 eV (0.61 on average) were 25% off, and 100% had the right sign. So rev-vdW-DF2 missed our pass mark (0.2 eV and 25%, with differences under 50% off and 85% right in sign). Trends between faces are barely tested. No measured case had a halogen, a precursor or a large ligand, or was on Mo or a compound.", "A random 75 early fragments were searched again, about three times as hard and from another seed. In rev-vdW-DF2 that found a state over 0.1 eV lower (3% of a mean formation energy) in 6 of them, by at most 0.8 eV. The larger ones among them had had about 50 to 65 starts on PET-MAD, where later ones have 112."], "first_starts_that_became_something_else_on_PET-MAD": {"C* + F*": 2}, "formation_energy_eV": {"reaction": "CH4(g) + HF(g) → CF* + 2.5 H2(g)", "rev-vdW-DF2": 0.85, "r²SCAN+rVV10": 0.85, "optB88-vdW": 0.87, "RPBE": 1.31, "range": "0.46 eV, 47% of their mean size (0.02 eV without RPBE)", "signs": "agree"}, "in_rev-vdW-DF2": {"bonded": "C to 4 W", "bonds_to_the_slab_Å": {"C1–W(s)": [2.09, 2.1, 2.5, 2.5]}, "own_bonds_Å": {"C1–F2": 1.37}, "bader_charge_e": -1.03, "bader_charges_e": {"C1": -0.4, "F2": -0.63}, "work_function_eV": {"clean": 5.02, "with_it": 5.23}, "d_band_centre_of_the_bonded_atoms_when_clean_eV": 0.0, "largest_move_of_a_slab_atom_Å": 0.09, "wavenumbers_cm-1": "100 160 311 353 547 1009", "structure_Å": "C1 0.00 0.00 1.28; F2 0.00 0.00 2.65; W(s) 1.78 -1.26 0.06; W(s) 0.97 1.36 0.02; W(s) -0.96 -1.37 0.02; W(s) -1.78 1.26 0.06"}, "run_times": ["a search for a fragment's poses with the learned potential PET-MAD (66 atoms): 84 s on 16 vCPUs (AMD EPYC).", "relaxations with a learned potential, and not DFT (66 atoms): 6 s on one shared H100.", "rev-vdW-DF2 relaxation of a slab, 3 runs (64 to 66 atoms): 78 to 498 s each on 16 vCPUs (AMD EPYC, Intel Xeon).", "rev-vdW-DF2 single point on a slab, with a search for lower electronic states, 3 runs (64 to 66 atoms): 122 to 379 s each on 16 vCPUs (AMD EPYC, Intel Xeon).", "r²SCAN+rVV10 single point on a slab, with a search for lower electronic states, 2 runs (64 to 66 atoms): 151 to 162 s each on 16 vCPUs (AMD EPYC).", "optB88-vdW single point on a slab, with a search for lower electronic states, 2 runs (64 to 66 atoms): 45 to 51 s each on 16 vCPUs (AMD EPYC).", "RPBE single point on a slab, with a search for lower electronic states, 2 runs (64 to 66 atoms): 29 to 55 s each on 16 vCPUs (AMD EPYC).", "rev-vdW-DF2 force constants of an adsorbate by finite differences in the DFT code (66 atoms): 526 s on 16 vCPUs (AMD EPYC)."]}